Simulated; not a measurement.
{"formula": "Cu3TaS4", "space_group": "P-43m", "property": "electronic permittivity and Born charges", "method": {"name": "HSE06 perturbation theory, with the ions held, on the structure from r²SCAN", "program": "dft", "known_error": "In our tests of HSE06 on 19 crystals without moments, the electronic permittivity was typically 2% from the measured one, and at worst 35% too low."}, "notes": ["The indices and the reflectance, at normal incidence, hold well below the gap and above the vibrations, and the polarisability is by Clausius and Mossotti's relation.", "Tensors have x along a and y in the plane of a and b, and a Born tensor is that of the atom at its site's listed position, with a row for each direction of the field.", "The structure's stability wasn't tested in HSE06.", "The values leave out spin–orbit coupling.", "The remaining notes are on the crystal's structure and ground state.", "r²SCAN puts Cu's and Ag's filled d levels too high, so such a compound's gap is typically 0.6 to 1.1 eV too narrow, and can close."], "structure": {"cell": {"a": 5.493}, "sites": [["Cu", "3c", 0, 0.5, 0.5], ["Ta", "1b", 0.5, 0.5, 0.5], ["S", "4e", 0.2576, 0.2576, 0.2576]], "relaxed_in": "r²SCAN", "starting_structure": "a calculated one from the Materials Project"}, "values": {"electronic_permittivity": 5.23, "refractive_index": 2.29, "principal_refractive_indices": [2.288, 2.288, 2.288], "birefringence": 0.0, "reflectance_below_the_gap": 0.153, "electronic_polarisability_Å3_per_formula_unit": 23.2, "electronic_permittivity_tensor": [[5.23, 0, 0], [0, 5.23, 0], [0, 0, 5.23]], "born_charges_e": [{"site": "Cu", "mean": 0.28, "tensor": [[0.04, 0, 0], [0, 0.4, 0], [0, 0, 0.4]]}, {"site": "Ta", "mean": 2.39}, {"site": "S", "mean": -0.81, "tensor": [[-0.81, -0.42, -0.42], [-0.42, -0.81, -0.42], [-0.42, -0.42, -0.81]]}]}, "measured": ["Measured on TaCu3S4 (P-43m): refractive index 2.19 (film, at 852 nm, optical interference fringes).", "Measured on TaCu3S4 (P-43m): refractive index 2.45 (film, at 477 nm, optical interference fringes)."], "ground_state": {"method": "r²SCAN", "program": "dft", "energy_above_hull_meV_per_atom": 0, "magnetic_order": "none"}, "run_times": {"this_property": ["HSE06 single point (8 atoms, 32 k-points): 15 s on 16 vCPUs (AMD EPYC).", "HSE06 DFPT permittivity and Born charges with their ground state (8 atoms, 32 k-points, 32-point k-mesh for the field's response in a reduced basis, 3×3×3 k-mesh for the exact exchange in that response): 5.3 min on 16 vCPUs (AMD EPYC).", "Together these used 89 vCPU-minutes."]}}